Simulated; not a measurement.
{"formula": "Ca3Cr2Si3O12", "space_group": "Ia-3d", "property": "relaxed structure and ground state", "method": {"name": "vdW-DF3-opt2", "program": "VASP 6.6.1", "in_general": "The crystal is relaxed with density functional theory in VASP, a plane-wave PAW code, using vdW-DF3-opt2, a nonlocal van der Waals functional, with spin. DFT starts from a learned potential's guess (PET-MAD or PET-OMat) where that lies near the starting structure, and from the starting structure too where the guess goes far. A few collinear magnetic orders are tried wherever a moment survives, and the relaxation keeps the starting symmetry unless such an order lowers it. All this is at 0 K, for perfectly ordered crystals, without zero-point energy, spin–orbit coupling or a Hubbard U. VASP gives the energies, forces and stresses, and our own optimiser moves the atoms and the cell, with the stress corrected for the finite cutoff.", "caveats": ["This functional's exchange is a GGA's, which makes a magnetic insulator's gap far too narrow, or closes it. In our test rev-vdW-DF2 gave NiCl₂ 1.0 eV, where HSE06 gave 4.2."]}, "notes": ["This functional's exchange is a GGA's, which makes a magnetic insulator's gap far too narrow, or closes it. In our test rev-vdW-DF2 gave NiCl₂ 1.0 eV, where HSE06 gave 4.2."], "values": {"volume_Å3_per_atom": 10.82, "density_g_per_cm3": 3.84, "formation_energy_eV_per_atom": -2.966, "band_gap_eV": 2.25, "least_direct_gap_eV": 2.27, "magnetic_order": "antiferromagnetic", "net_spin_moment_μB_per_formula_unit": 0.0, "largest_atomic_spin_moment_μB": 2.38}, "structure": {"cell": {"a": 12.008}, "sites": [["Ca", "24c", 0.125, 0, 0.25], ["Cr", "16a", 0, 0, 0], ["Si", "24d", 0.375, 0, 0.25], ["O", "96h", 0.0387, 0.0486, 0.6541]], "relaxed_in": "vdW-DF3-opt2", "starting_structure": "a measured one from the Crystallography Open Database", "before_relaxation": {"space_group": "Ia-3d", "cell": {"a": 11.997}, "sites": [["Ca", "24c", 0.125, 0, 0.25], ["Cr", "16a", 0, 0, 0], ["Si", "24d", 0.375, 0, 0.25], ["O", "96h", 0.0392, 0.0477, 0.6543]]}}, "measured": ["Measured at an unlisted temperature: a = 11.997 Å (Andrut and Wildner, Physics and Chemistry of Minerals, 2002; COD 9007149). The relaxed volume is 0.3% larger. In the measured cell, the relaxed fractional coordinates put every atom within 0.02 Å of its measured place."], "notes_on_the_results": {"notes": ["Relaxed Ca₃Cr₂Si₃O₁₂: space group Ia-3d, 80 atoms in the primitive cell, 10.82 Å³ per atom, 3.84 g/cm³", "Neighbours: Ca has 8 O (4 at 2.35 and 4 at 2.49 Å). Cr has 6 O at 2.00 Å [CrO₆ octahedron]. Si has 4 O at 1.66 Å [SiO₄ tetrahedron, angles 102 to 113°]. O has 1 Si at 1.66 Å, 1 Cr at 2.00 Å (Si–O–Cr 133°) and 2 Ca at 2.35 and 2.49 Å. The shortest Ca–Si distance is 3.00 Å, Ca–Cr 3.36 Å, Cr–Si 3.36 Å, Ca–Ca 3.68 Å and Si–Si 3.68 Å.", "Formation energy: −2.966 eV per atom, from fcc Ca (space group Fm-3m), antiferromagnetic bcc Cr (space group Im-3m), Si (space group Fd-3m) and O₂ molecules.", "Magnetism: antiferromagnetic, with no net moment. Spins are opposed in all of the Cr–Cr pairs at 5.20 Å and in none at 6.00 Å. The spins form alternating (100) layers, 3.0 Å apart. The moments within atomic spheres, whose radii are about 0.4 of each atom's shortest bond and so grow with it, are Cr ±2.38 μB. A doubled cell would be over our limit of 80 atoms, so spins that are one cell apart were parallel in every start.", "This is the lowest state found from five collinear starts. On the structure relaxed from parallel spins, rougher runs with fewer k-points give the states these energies in meV per Cr, by the share of Cr–Cr pairs that are opposed: this order (all at 5.20 Å), −3.7; parallel, 0; half at 5.20 Å, +0.1; no moments, +1824. With the full k-points, and relaxed only where that promised a gain, this state lies 3.7 meV per Cr below parallel spins. Relaxing this order promised next to no gain, so its structure is the one to which the parallel start relaxed. In the list, the state at +1824 is a metal.", "Band gap (vdW-DF3-opt2): 2.25 eV, indirect, from H to a point near k = (0.33, 0, 0). The least direct gap is 2.27 eV, at a point near k = (0.64, 0, 0). Here k is in the reciprocal axes of the conventional cell."]}, "run_times": {"this_calculation": ["The learned potential PET-OMat, first guess at the structure, which DFT may not use (80 atoms): 15 s on 4 vCPUs (Intel Xeon).", "VASP, vdW-DF3-opt2 single point, 8 runs (80 atoms): from 5.0 min (2×2×2 k-mesh, light settings) to 17 min (3×3×3 k-mesh, spin-polarised) on 32 vCPUs, summing to 85 min.", "The learned potential PET-OMat, finite-difference Hessian to precondition DFT's relaxation (80 atoms): 10 s on 4 vCPUs (Intel Xeon).", "VASP, vdW-DF3-opt2 relaxation (80 atoms, 2×2×2 k-mesh, spin-polarised, 3 steps): 31 min on 32 vCPUs (Intel Xeon).", "VASP, vdW-DF3-opt2 single point with band energies (80 atoms, 3×3×3 k-mesh, bands at 23 k-points, spin-polarised): 56 min on 32 vCPUs (AMD EPYC).", "Together these used 91 vCPU-hours."]}}